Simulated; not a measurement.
{"formula": "Ag3Ni2PtO6", "space_group": "C2/m", "property": "relaxed structure and formation energy", "method": {"name": "r²SCAN+U (U = 2.4 eV on Ni)", "program": "dft", "known_error": "On oxides and halides with a U in our tests, it missed measured formation enthalpies by 0.03 eV per atom and volumes by 1% on average. Its competing phases and elements may have used any of our builds. Put on one zero, their energies agreed within 0.13 meV per atom in nine of ten, but about one magnetic run in fifty ended in another state."}, "notes": ["A learned potential took the relaxation's first steps, and DFT finished it. No distortion of lower symmetry was looked for, except any that an order of spins or orbitals brings, so the crystal may be unstable against one.", "The values with spin–orbit coupling rest on a further run, with no atom moved and the spins started along c. All the others leave it out.", "The hull is built from a list of measured and predicted phases of these elements, in the same method. Most of those were relaxed by a learned potential and then loosely by DFT, which in a few left the potential's cell as it was.", "The energies of the metals with a U, and of O₂, F₂ and Cl₂, each have a shift that is fitted to measured formation enthalpies.", "The states at the Fermi level are averaged over about 0.1 eV.", "A label such as Ag1 counts that element's sites, in the structure's order.", "The formation energy is relative to fcc Ag, Ni's fitted energy, fcc Pt and O₂'s fitted energy.", "r²SCAN+U can choose the wrong magnetic order, or give one to a crystal that really has none."], "caution": "Some of these results are doubtful; see the notes after them.", "structure": {"cell": {"a": 5.262, "b": 9.103, "c": 6.412, "beta": 105.9}, "sites": [["Ag", "2a", 0, 0, 0], ["Ag", "4g", 0, 0.3372, 0], ["Ni", "4h", 0, 0.1669, 0.5], ["Pt", "2d", 0, 0.5, 0.5], ["O", "4i", 0.1164, 0, 0.336], ["O", "8j", 0.1092, 0.335, 0.3354]], "relaxed_in": "r²SCAN+U (U = 2.4 eV on Ni)", "before_relaxation": {"source": "a guess, made by putting other elements into another crystal's structure, and relaxing or resizing it with learned potentials", "space_group": "C2/m", "cell": {"a": 5.294, "b": 9.026, "c": 6.32, "beta": 104.45}, "sites": [["Ag", "2a", 0, 0, 0], ["Ag", "4g", 0, 0.3354, 0], ["Ni", "4h", 0, 0.167, 0.5], ["Pt", "2d", 0, 0.5, 0.5], ["O", "4i", 0.1172, 0, 0.3397], ["O", "8j", 0.1188, 0.3318, 0.3374]]}}, "values": {"formation_energy_eV_per_atom": -0.77, "energy_above_hull_meV_per_atom": 0, "band_gap_eV": 0.0, "states_at_fermi_level_per_eV_per_atom": 0.44, "unenhanced_sommerfeld_coefficient_mJ_per_K2_per_mol_of_atoms": 1.03, "density_g_per_cm3": 8.23, "volume_Å3_per_atom": 12.31, "magnetic_order": "ferromagnetic", "kind_of_order_is_decided_in_this_method": true, "net_moment_μB_per_formula_unit": 3.0, "formation_energy_with_spin_orbit_eV_per_atom": -0.777, "band_gap_with_spin_orbit_eV": 0.0, "states_at_fermi_level_with_spin_orbit_per_eV_per_atom": 0.44, "dimensions_of_bonding": 3, "is_polar": false, "nearest_neighbours_Å": {"Pt–O": 2.0, "Ni–O": 2.03, "Ag–O": 2.07}, "neighbours": {"Ag1": "2 O at 2.07 Å (180° apart) and 6 Ag (4 at 3.02 and 2 at 3.07 Å)", "Ag2": "2 O at 2.07 Å (179° apart) and 6 Ag (1 at 2.96, 2 at 3.02 and 3 at 3.07 Å)", "Ni": "6 O (2 at 2.03 and 4 at 2.04 Å) [NiO₆ octahedron, angles 82 to 97°]", "Pt": "6 O (2 at 2.00 and 4 at 2.01 Å) [PtO₆ octahedron, angles 83 to 97°]", "O1": "1 Pt at 2.00 Å, 2 Ni at 2.04 Å and 1 Ag at 2.07 Å", "O2": "1 Pt at 2.01 Å, 2 Ni at 2.03 and 2.04 Å and 1 Ag at 2.07 Å"}, "shortest_distances_of_other_pairs_Å": {"Ni–Pt": 3.03, "Ni–Ni": 3.03, "Ag–Pt": 3.53, "Ag–Ni": 3.55}, "lowest_mixture_of_other_formulas": [{"formula": "Ag4Ni3PtO8", "space_group": "R-3m", "share_of_atoms": 0.889, "formation_energy_eV_per_atom": -0.77, "structure_is_from": "our own calculations"}, {"formula": "AgPt3O6", "space_group": "Cmmm", "share_of_atoms": 0.093, "formation_energy_eV_per_atom": -0.669, "structure_is_from": "Alexandria"}, {"formula": "Ag", "share_of_atoms": 0.018}], "energy_above_that_mixture_meV_per_atom": -23}, "notes_on_the_results": {"notes": ["Through its 6 O, Ni shares edges with 3 Ni and 3 Pt. Through its 6 O, Pt shares edges with 6 Ni. That count leaves out Ag.", "Another structure of this formula, one from our own calculations in space group P-1, lies 4 meV per atom above the crystal, which counts as a tie, and has nearly the same volume.", "The relaxed crystal is itself among the listed phases, one built by analogy with a form of Li₃Ni₂PtO₆.", "Occupations of the d shells' natural orbitals, out of 1 for each spin, with U = 2.4 eV on Ni: Ni, majority 1.00 × 3, 0.96, 0.95 and minority 1.00 × 2, 0.99, 0.17 × 2.", "The electrons with a U may settle in several states, and this is the lowest that a search found in this cell.", "Its Fermi level lies about 0.5 eV below a gap of about 1.3 eV, with 1 hole between them for every 12 atoms.", "The crystal comes out as a metal with its U, which suits insulators: a U favours moments, and an order of charges or orbitals that would open a gap can be missed."]}, "run_times": {"relaxation_and_ground_state": ["The learned potential PET-OMat, first guess at the structure, which DFT may not use (12 atoms): 8 s on 4 vCPUs (AMD EPYC).", "r²SCAN+U single point, 5 runs (12 atoms): from 8 s (36 k-points, spin-polarised, light settings) to 22 s (80 k-points, spin-polarised) on 4 vCPUs (AMD EPYC), summing to 72 s.", "r²SCAN+U single point, 18 runs (spin-polarised): from 6 s (12 atoms, 192 k-points, light settings) to 53 s (48 atoms, 60 k-points, light settings) on 16 vCPUs (AMD EPYC), summing to 4.9 min.", "r²SCAN+U search for the lowest filling of the orbitals, 2 runs (12 atoms, 18 k-points, spin-polarised, light settings): 9 to 23 s each on 4 vCPUs (AMD EPYC).", "r²SCAN+U relaxation, 2 runs (spin-polarised): 22 s (12 atoms, 240 k-points, 5 steps) and 95 s (24 atoms, 350 k-points, 4 steps) on 16 vCPUs (AMD EPYC).", "r²SCAN+U single point with band energies, 3 runs (12 atoms, 700 k-points, spin-polarised): from 30 s (bands at 25 k-points) to 38 s (bands at 411 k-points) on 16 vCPUs (AMD EPYC), summing to 1.7 min.", "r²SCAN+U single point with density of states (12 atoms, 135 k-points, 1,080-point k-mesh for the density of states, spin-polarised): 24 s on 16 vCPUs (AMD EPYC).", "r²SCAN+U+SOC single point with density of states (12 atoms, 135 k-points, 1,080-point k-mesh for the density of states): 73 s on 16 vCPUs (AMD EPYC).", "Together these used 2.8 vCPU-hours."]}}